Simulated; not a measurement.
{"formula": "MnSnO4", "space_group": "I4_1md", "property": "magnetic ordering temperature, exchange couplings and magnons", "method": {"name": "r²SCAN+U (U = 1.7 eV on Mn) fit to collinear orders' energies, with a classical Monte Carlo", "program": "The DFT code and UppASD 6.0.2", "known_error": "On oxides and fluorides with a U it was mostly too low, and came within a quarter of the measured ordering temperature for 7 of 9 in our first test but only 1 of 11 in a second, where it gave 0.1 to 2 times the measured one, and it was far too high for a ferromagnetic iodide."}, "notes": ["These values belong to the calculated collinear order, which may well not be the real one, and another order would have others.", "The couplings are from the energies of collinear orders, with the relaxed crystal held. 13 runs were made, in cells of up to 24 atoms. The k-meshes have 32 to 64 points.", "The model leaves out anisotropy, which can hold a collinear order against a small gain.", "The Curie–Weiss temperature is much rougher than an ordering temperature, and can have the wrong sign where couplings compete.", "A coupling's neighbours are the number of such pairs that an atom of its first site has, on average.", "With the same couplings, quantum spins S would have mean-field and Curie–Weiss temperatures (S + 1)/S times as large as these classical ones.", "With a U the couplings and magnons may still be too strong. Classical spins order too low, which can hide that in the temperature.", "The values leave out spin–orbit coupling.", "The remaining notes are on the crystal's structure and ground state.", "In our tests on oxides, the gap in r²SCAN with a U missed measured ones by 0.5 eV on average, and was about as often too wide as too narrow.", "r²SCAN+U can choose the wrong magnetic order, or give one to a crystal that really has none."], "caution": "Some of these results are doubtful; see the notes after them.", "values": {"neel_temperature_K": null, "mean_field_temperature_K": null, "curie_weiss_temperature_K": -26, "model_keeps_the_order": false, "magnon_bandwidth_meV": null, "mean_spins_with_what_they_induce_μB": {"Mn": 3.0}, "chief_couplings": [{"pair": "Mn–Mn", "distance_Å": 3.58, "neighbours": 4, "spins": "75% opposed", "J_meV": -2.24}, {"pair": "Mn–Mn", "distance_Å": 5.51, "neighbours": 8, "spins": "half opposed", "J_meV": -0.14}, {"pair": "Mn–Mn", "distance_Å": 5.62, "neighbours": 4, "spins": "25% opposed", "J_meV": 1.23}, {"pair": "Mn–Mn", "distance_Å": 6.12, "neighbours": 2, "spins": "opposed", "J_meV": -0.08}, {"pair": "Mn–Mn", "distance_Å": 6.48, "neighbours": 2, "spins": "half opposed", "J_meV": -0.88}, {"pair": "Mn–Mn", "distance_Å": 6.48, "neighbours": 2, "spins": "half opposed", "J_meV": 0.18}]}, "structure": {"cell": {"a": 6.478, "c": 6.119}, "sites": [["Mn", "4a", 0, 0, 0], ["Sn", "4a", 0, 0, 0.4963], ["O", "8b", 0, 0.303, 0.0107], ["O", "8b", 0, 0.3102, 0.4804]], "relaxed_in": "r²SCAN+U (U = 1.7 eV on Mn)", "starting_structure": "a calculated one from the Alexandria database"}, "ground_state": {"method": "r²SCAN+U", "program": "dft", "energy_above_hull_meV_per_atom": 65, "magnetic_order": "antiferromagnetic"}, "notes_on_the_results": {"notes": ["They are fitted to E = −Σ J e·e over pairs of unit vectors, so a positive J favours parallel spins. There are 6 couplings, out to 6.5 Å, which take in those of longer bonds. The fit misses the energies by 0.01 meV per spin, where those energies span 6.9 meV per spin.", "All of one atom's couplings add up to: Mn +7.09 meV. In such a sum each counts as positive where it favours this order. In the model, parallel spins lie 6.9 meV per spin above this order, with the structure held.", "Cooled in UppASD, the model ends in a spiral or canted state, 0.96 meV per spin below this order. That gain is 21.3% of the cooled state's energy. In that state the Mn–Mn pairs at 3.58 Å that are parallel in this order have a mean cosine of −0.59, and the Mn–Mn pairs at 3.58 Å that are opposed in this order have a mean cosine of −0.59.", "In a classical Monte Carlo (UppASD) the cooled state orders at 18 K, against 35 K in mean field. Since that state isn't the collinear order that was calculated, neither of its temperatures is given as a value.", "The remaining notes are on the crystal's structure and ground state.", "The crystal lies 65 meV per atom above another structure of this formula, one from our own calculations in space group Pbcn."]}, "run_times": {"this_property": ["r²SCAN+U single point, 13 runs (spin-polarised): from 10 s (12 atoms, 4×4×4 k-mesh) to 30 s (24 atoms, 32 k-points) on 4 vCPUs (AMD EPYC), summing to 4.8 min.", "UppASD, classical Heisenberg Monte Carlo temperature scan with the model's ground state (4 spins and 44 couplings per cell, supercells of some thousands of spins): 27 s on 16 vCPUs (AMD EPYC).", "Together these used 26 vCPU-minutes."]}}